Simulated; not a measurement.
{"formula": "CsPb(HF2)3", "space_group": "R-3", "property": "relaxed structure and formation energy", "method": {"name": "r²SCAN", "program": "dft", "known_error": "On oxides and halides in our tests, it missed measured formation enthalpies by 0.07 eV per atom and volumes by 1% on average. Its competing phases and elements may have used any of our builds. Put on one zero, their energies agreed within 0.13 meV per atom in nine of ten, but about one magnetic run in fifty ended in another state."}, "notes": ["A learned potential took the relaxation's first steps, and DFT finished it. No distortion of lower symmetry was looked for, except any that an order of spins or orbitals brings, so the crystal may be unstable against one.", "The values with spin–orbit coupling rest on a further run, with no atom moved. All the others leave it out. In our tests on four compounds of Pb, formation energies lay 0.12 eV per atom below measured enthalpies on average without the coupling, and 0.03 below with it.", "The hull is built from a list of measured and predicted phases of these elements, in the same method. Most of those were relaxed by a learned potential and then loosely by DFT, which in a few left the potential's cell as it was.", "Without spin–orbit coupling, which lowers free atoms of Tl, Pb, Bi and Po, the cohesive energy is too high.", "The formation energy leaves out zero-point energy, which matters with so much hydrogen.", "The formation energy is relative to bcc Cs, fcc Pb, H₂ molecules and F₂ molecules.", "Our list of phases has no other structure of this formula, so none was compared.", "Without spin–orbit coupling, the gap in r²SCAN of a halide of Tl or Pb is typically about 10% too narrow.", "With spin–orbit coupling a gap in r²SCAN is usually too narrow, so it needn't be nearer the real one than the gap without."], "structure": {"cell": {"a": 8.159, "c": 8.879}, "sites": [["Cs", "3a", 0, 0, 0], ["Pb", "3b", 0, 0, 0.5], ["H", "9e", 0.5, 0, 0], ["F", "18f", 0.01, 0.231, 0.3151]], "relaxed_in": "r²SCAN", "before_relaxation": {"source": "a calculated one from the Alexandria database", "space_group": "R-3", "cell": {"a": 8.431, "c": 9.038}, "sites": [["Cs", "3a", 0, 0, 0], ["Pb", "3b", 0, 0, 0.5], ["H", "9e", 0.5, 0, 0], ["F", "18f", 0.0131, 0.2296, 0.3209]]}}, "values": {"formation_energy_eV_per_atom": -2.158, "energy_above_hull_meV_per_atom": 56, "cohesive_energy_eV_per_atom": 3.59, "band_gap_eV": 5.8, "gap_is_direct": false, "least_direct_gap_eV": 5.9, "density_g_per_cm3": 4.45, "volume_Å3_per_atom": 15.51, "magnetic_order": "none", "formation_energy_with_spin_orbit_eV_per_atom": -2.124, "band_gap_with_spin_orbit_eV": 4.94, "least_direct_gap_with_spin_orbit_eV": 4.94, "dimensions_of_bonding": 3, "is_polar": false, "nearest_neighbours_Å": {"H–F": 1.14, "Pb–F": 2.47, "Cs–F": 3.3}, "neighbours": {"Cs": "12 F (6 at 3.30 and 6 at 3.35 Å)", "Pb": "6 F at 2.47 Å [PbF₆ octahedron, angles 81 to 99°]", "H": "2 F at 1.14 Å (180° apart)", "F": "1 H at 1.14 Å, 1 Pb at 2.47 Å and 2 Cs at 3.30 and 3.35 Å"}, "lowest_mixture_of_other_formulas": [{"formula": "CsH2F3", "space_group": "P2_12_12_1", "share_of_atoms": 0.545, "formation_energy_eV_per_atom": -2.204, "structure_is_from": "the Materials Project"}, {"formula": "PbHF3", "space_group": "P2_1/m", "share_of_atoms": 0.455, "formation_energy_eV_per_atom": -2.226, "structure_is_from": "OQMD"}], "energy_above_that_mixture_meV_per_atom": 56}, "notes_on_the_results": {"notes": ["No moments survive from a start with parallel spins.", "The band gap is indirect, from the zone-boundary point k = (0, 1, 0.5) to the zone-boundary point k = (0.5, 0, 0.5). The least direct gap lies at the zone-boundary point k = (0.5, 0.5, 0). Here k is in the reciprocal axes of the conventional cell."]}, "run_times": {"relaxation_and_ground_state": ["The learned potential PET-MAD, first guess at the structure, which DFT may not use (11 atoms): 15 s on 4 vCPUs (Intel Xeon).", "r²SCAN single point, 3 runs (11 atoms): from 5 s (54 k-points) to 8 s (250 k-points) on 4 vCPUs (Intel Xeon), summing to 20 s.", "r²SCAN relaxation (11 atoms, 54 k-points, 5 steps): 8 s on 4 vCPUs (Intel Xeon).", "r²SCAN single point with band energies, 2 runs (11 atoms, 54 k-points): 11 s (bands at 70 k-points) and 13 s (bands at 71 k-points) on 4 vCPUs (Intel Xeon).", "r²SCAN+SOC single point with band energies, 2 runs (11 atoms, 54 k-points): 7 s (bands at 9 k-points) and 7 s (with a search for the band edges over many further k-points) on 16 vCPUs (Intel Xeon).", "Together these used 8.2 vCPU-minutes."]}}